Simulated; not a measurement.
{"formula": "SbTe", "space_group": "P-3m1", "property": "barrier to an atom's migration", "of": {"atom": "Sb", "mechanism": "vacancy", "path": "the easiest"}, "method": {"name": "r²SCAN+rVV10 in a supercell, on paths from nudged elastic bands in the learned potential PET-OMat", "program": "The DFT code, with UPET 0.3.1 and ASE 3.30 for the paths", "known_error": ""}, "notes": ["The barrier is the least energy, above the lowest form of one isolated vacancy, at which the hops that were found join into an endless path. The energy to make the vacancy, its binding to other defects, and zero-point motion are left out.", "The potential's own figures come from structures that the learned potential PET-OMat relaxed and DFT didn't. The potential was trained on PBE.", "Within one search, any second potential only recalculates the energies, with no atom moved, and its figures aren't given here.", "An element's sites are numbered in the order in which the structure lists them.", "The search follows a limited number of forms and hops, and can miss a lower path.", "Fixed settings of the search for hops, unless a run says otherwise: BFGS relaxes the defect's forms to 0.015 eV/Å or for 150 steps, whichever comes first. Each hop is first relaxed halfway along, in up to 5 of the roomiest ways past the atoms in between. Only hops that may bear on a barrier, and a few more, get a band, by one of those ways. Another way gets one only if its middle lies below that band's top, so a lower way can be missed. A band starts with 5 to 9 images between its ends, and has springs of 1 eV/Å² and the improved tangent. FIRE moves it to 0.3 eV/Å or for 25 steps, and then, with its top image climbing and looser limits for the others, to 0.04 eV/Å or for 80 steps. A band that passes a resting place is split there. A top image that hasn't settled is then moved on its own, by BFGS. A hop is given up if its ends relax to other places, if over 0.12 eV/Å is left on its top image, or if an atom jumps over 2.2 Å between images. In a larger cell BFGS relaxes each form and saddle to 0.01 eV/Å or for 110 steps, with a saddle kept from moving along its unstable mode, or along its band if none is found. It counts as lost there if its fastest atom's distance to one of its 4 nearest neighbours changes by over 0.3 Å. Any band still running 120 minutes into the search is stopped, and so is any relaxation at 180 minutes.", "Fixed settings of the denser bands in PET-OMat: up to 12 hops that still have no saddle, and may decide the easiest path or the barrier that was asked for, get such bands from two starts, and keep the lower. Those have 7 to 35 images between their ends, whatever number the run has set, and springs of 5 eV/Å². FIRE moves them whole for up to 250 steps, and only then do their top images climb, by BFGS. They are given up 220 minutes into the search, and in this potential the search's other two limits on time are 180 minutes longer than usual.", "Fixed settings of DFT's correction of a hop: it takes up to 10 quasi-Newton steps, which start from the potential's force constants and move no atom over 0.2 Å. They end once the next is predicted to change the energy by under 0.02 eV, or 0.06 after the last that is allowed, and that change is added. A saddle whose first forces reach 0.15 eV/Å (rms) is also tested by a step off it, if any step is left.", "The values leave out spin–orbit coupling."], "caution": "The crystal's structure or ground state is in some doubt; see the notes after the results.", "structure": {"cell": {"a": 4.296, "c": 24.32}, "sites": [["Sb", "2c", 0, 0, 0.1301], ["Sb", "2d", "1/3", "2/3", 0.2919], ["Sb", "2d", "1/3", "2/3", 0.5315], ["Te", "2c", 0, 0, 0.3619], ["Te", "2d", "1/3", "2/3", 0.0607], ["Te", "2d", "1/3", "2/3", 0.7888]], "relaxed_in": "r²SCAN+rVV10", "starting_structure": "a calculated one from the Materials Project"}, "values": {"barrier_eV": 1.69, "path_crosses_the_crystal": "in the ab plane", "hops_calculated_in_DFT": [{"between": "Sb3 and Sb3", "length_Å": 2.92, "saddle_above_the_lowest_form_eV": 1.69}], "energy_above_the_lowest_form_eV": {"Sb2": 0.0, "Sb1": 0.17, "Sb3": 1.32}, "neighbours_of_the_moving_atom": {"at_the_limiting_saddle": "4 Te at 3.90 to 3.97 Å and 4 Sb at 3.13 to 3.25 Å", "nearest_other_atom_there": "Sb at 4.51 Å", "nearest_Te_there_had_they_not_moved": "3.95 to 4.02 Å", "nearest_Te_when_it_is_on_its_lattice_site": "3 at 3.59 Å"}, "by_the_learned_potential_alone": {"barrier_without_size_correction_eV": 1.03, "energies_along_the_limiting_hop_without_size_correction_eV": [0.79, 0.83, 0.95, 1.03, 0.94, 0.83, 0.8], "limiting_hop_bows_by_Å": 0.0}}, "ground_state": {"method": "r²SCAN+rVV10", "program": "dft", "energy_above_hull_meV_per_atom": 2, "magnetic_order": "none"}, "notes_on_the_results": {"notes": ["The supercell has 108 atoms and repeats every 12.9 Å, with the crystal's lattice held. The vacancy is neutral, since the crystal comes out as a metal. If the real one has a gap, its vacancy may be charged, and have another barrier. PET-MAD was tried first, but didn't reach the saddle of a hop that might decide the barrier.", "As the potential relaxes it in this supercell, without DFT, the vacancy is lowest at Sb2. It is 0.15 eV higher at Sb1 and 0.79 eV higher at Sb3.", "The search found no way from Sb2 onto the endless path that is as low as the path itself, whose forms lie about 1.3 eV or more above that one. That difference is part of the barrier, which therefore suits vacancies that have had time to settle among their forms. One that is already on the path moves more easily.", "The barrier isn't corrected for the strain between the defect and its periodic copies, which is often worth 0.1 eV. The potential's correction, from a cell of 324 atoms (22.3 Å), wasn't applied, since the potential misses r²SCAN+rVV10's energy for a form or saddle here by over 0.2 eV. With the larger cell's energies, the potential's own barrier would go from 1.03 to 1.23 eV. No elastic band was run there, and its forms and saddles were only relaxed again, so one of them may have turned into another.", "On the potential's vacancy and saddle, r²SCAN+rVV10 found forces of 0.06 eV/Å (rms). Relaxing them in r²SCAN+rVV10 moved atoms by up to 0.11 Å. That took 1 step for the vacancy and 1 step for the saddle.", "No barrier is given for all three directions, since Sb's sites don't join up in all three directions by hops of up to 6.3 Å, the longest that the search follows.", "The remaining notes are on the crystal's structure and ground state.", "Learned potentials relaxed some other structures of this formula and put them higher, and DFT didn't calculate them, so one may still be lower.", "The ground state's bands, in r²SCAN+rVV10, touch or overlap only slightly, and that functional can close a real gap."]}, "run_times": {"this_property": ["The learned potential PET-MAD, relaxations and nudged elastic bands for a vacancy's hops, then single points of the smaller cell in PET-OMat (107 atoms, minima and saddles relaxed again with 323 atoms): 64 s on 16 vCPUs (AMD EPYC).", "The learned potential PET-OMat, relaxations and nudged elastic bands for a vacancy's hops, then single points of the smaller cell in PET-MAD (107 atoms, at least 1 path, minima and saddles relaxed again with 323 atoms): 3.3 min on 16 vCPUs (AMD EPYC).", "The learned potential PET-OMat, finite-difference Hessian to precondition DFT's steps, 4 runs (107 atoms): 56 to 57 s each on 4 vCPUs (Intel Xeon), summing to 3.8 min.", "r²SCAN+rVV10 single point, 8 runs (107 atoms, 36 k-points): 3.4 to 7.4 min each on 16 vCPUs (AMD EPYC), summing to 34 min.", "Together these used 11 vCPU-hours."]}}